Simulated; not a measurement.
{"formula": "Li2CoSnS4", "space_group": "Pc", "property": "effective masses", "method": {"name": "r²SCAN without spin–orbit coupling or phonons, as the bare bands' conductivity masses, averaged over each edge's carriers at 300 K", "program": "The DFT code and BoltzTraP2 26.3.1", "known_error": "We have no test on magnets or on bands as narrow as its electrons' and holes', whose masses depend strongly on the functional, and whose real carriers often hop as small polarons."}, "notes": ["A carrier's mass is the harmonic mean over directions.", "The distance to the next band is the least at one k-point, among the states within 0.1 eV of the edge.", "The masses are averaged over magnetic domains.", "The moments are held in their order, which a real crystal may have lost at 300 K. Another order, even of nearly the same energy, can halve or double a heavy mass.", "Values are capped at 50 mₑ. A heavier mass is only rough, and the interpolation's noise can make it far too light.", "The remaining notes are on the crystal's structure and ground state.", "r²SCAN can choose the wrong magnetic order, or give one to a crystal that really has none."], "caution": "Some of these results are doubtful; see the notes after them.", "values": {"electron_mass_mₑ": 3.3, "electron_masses_by_direction_mₑ": {"along b": 1.7, "along a": 3.2, "normal to the ab plane": 30}, "electron_density_of_states_mass_mₑ": 2.8, "effective_density_of_conduction_states_at_300_K_per_cm3": 1.2e+20, "distance_to_the_next_conduction_band_of_its_spin_eV": 0.1, "hole_mass_mₑ": 7.2, "hole_masses_by_direction_mₑ": {"along a": 3.5, "along b": 8.1, "normal to the ab plane": "over 50"}, "hole_density_of_states_mass_mₑ": 5.7, "effective_density_of_valence_states_at_300_K_per_cm3": 3.4e+20, "distance_to_the_next_valence_band_of_its_spin_eV": 0.01}, "structure": {"cell": {"a": 6.365, "b": 6.707, "c": 10.184, "beta": 128.68}, "sites": [["Li", "2a", 0, 0.1628, 0], ["Li", "2a", 0.2536, 0.3359, 0.753], ["Co", "2a", 0.5018, 0.1725, 0.5041], ["Sn", "2a", 0.7454, 0.3282, 0.2501], ["S", "2a", 0.1354, 0.1752, 0.4995], ["S", "2a", 0.3767, 0.3169, 0.2607], ["S", "2a", 0.6195, 0.1504, 0.0041], ["S", "2a", 0.8565, 0.3306, 0.7406]], "relaxed_in": "r²SCAN", "starting_structure": "a measured one from the Crystallography Open Database"}, "ground_state": {"method": "r²SCAN", "program": "dft", "energy_above_hull_meV_per_atom": 0, "magnetic_order": "antiferromagnetic"}, "notes_on_the_results": {"notes": ["Holes: 3.48 mₑ along a, 8.05 along b and 180 normal to the ab plane, with a harmonic mean of 7.19. Their density-of-states mass, with all bands and valleys, is 5.65 mₑ. At the edge's own wavevector, the next band of its spin lies 0.04 eV lower. Among the states within 0.1 eV of the edge, that vertical distance falls to about 0.01 eV.", "The gap of these bands, 1.53 eV, is well under HSE06's, 3.03, but HSE06 can overstate the gaps of such compounds, so either may be the nearer.", "The magnetic cell is twice as large as the crystal's primitive cell. That folds the bands, so the next band can be the same one, brought from another wavevector.", "The remaining notes are on the crystal's structure and ground state.", "Without a U, the gap in r²SCAN of a compound with moments on an open d shell can be several times too narrow."]}, "run_times": {"this_property": ["r²SCAN single point with band energies, 5 runs (32 atoms, 64 k-points, spin-polarised): from 93 s (bands at 42 k-points) to 5.2 min (bands at 282 k-points) on 16 vCPUs (AMD EPYC), summing to 20 min.", "BoltzTraP2, band interpolation and Boltzmann transport (32 atoms, 24 bands, 441 irreducible k-points): 6 s on 4 vCPUs (AMD EPYC).", "Together these used 5.3 vCPU-hours."]}}